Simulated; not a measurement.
{"formula": "Li4FeVTe2O12", "space_group": "P1", "property": "Bader charges", "method": {"name": "r²SCAN+U (U = 2.5 eV on Fe and 1 eV on V), with Bader's analysis of the density", "program": "our DFT code", "known_error": "In our tests on over 100 crystals, our DFT code's and VASP's mean charges of an element differed by 0.01 e in the median, and by about 0.3 e at most, in perchlorates, where our DFT code's match a calculation with all the electrons."}, "notes": ["Sites are numbered by element in the order of the structure's list, and are given only where an element's atoms differ by 0.05 e or more.", "A Bader charge is not an oxidation state: in a salt it's usually smaller, and in an alloy it also counts how the atoms share the space.", "Our own script averages the atoms' charges, and gives any maximum of the density on a bond between two like atoms of a non-metal or metalloid to those atoms.", "The values leave out spin–orbit coupling.", "The remaining notes are on the crystal's structure and ground state.", "In our tests on oxides, the gap in r²SCAN with a U missed measured ones by 0.5 eV on average, and was about as often too wide as too narrow.", "r²SCAN+U can choose the wrong magnetic order, or give one to a crystal that really has none."], "values": {"mean_charges_e": {"Li": 0.9, "Fe": 2.0, "V": 2.4, "Te": 3.42, "O": -1.24}, "charges_of_unlike_sites_e": {"O1": -1.3, "O2": -1.26, "O3": -1.29, "O4": -1.28, "O5": -1.11, "O6": -1.27, "O7": -1.26, "O8": -1.3, "O9": -1.28, "O10": -1.14, "O11": -1.29, "O12": -1.06}, "mean_basin_volumes_Å3": {"Li": 2.9, "Fe": 7.5, "V": 6.4, "Te": 8.7, "O": 12.8}}, "structure": {"cell": {"a": 5.028, "b": 5.317, "c": 7.372, "alpha": 94.23, "beta": 90.1, "gamma": 90.23}, "sites": [["Li", "1a", 0, 0, 0], ["Li", "1a", 0.0001, 0.9767, 0.496], ["Li", "1a", 0.4942, 0.4701, 0.011], ["Li", "1a", 0.5028, 0.4959, 0.4818], ["Fe", "1a", 0.4993, 0.0553, 0.211], ["V", "1a", -0.0007, 0.5467, 0.7207], ["Te", "1a", 0.0076, 0.5669, 0.2177], ["Te", "1a", 0.4953, 0.0535, 0.7059], ["O", "1a", 0.13, 0.5908, 0.4607], ["O", "1a", 0.1726, 0.8918, 0.7619], ["O", "1a", 0.1889, 0.2723, 0.1329], ["O", "1a", 0.2982, 0.755, 0.1287], ["O", "1a", 0.3019, 0.3937, 0.7632], ["O", "1a", 0.3739, 0.0987, 0.4675], ["O", "1a", 0.6256, 0.0943, 0.9432], ["O", "1a", 0.6843, 0.3992, 0.2537], ["O", "1a", 0.6968, 0.768, 0.6277], ["O", "1a", 0.8062, 0.279, 0.6371], ["O", "1a", 0.8336, 0.8859, 0.2526], ["O", "1a", 0.8751, 0.5793, 0.9383]], "relaxed_in": "r²SCAN+U (U = 2.5 eV on Fe and 1 eV on V)", "starting_structure": "a calculated one from the Alexandria database"}, "ground_state": {"method": "r²SCAN+U", "program": "our DFT code", "energy_above_hull_meV_per_atom": 47, "magnetic_order": "antiferromagnetic"}, "run_times": {"this_property": ["Our DFT code, r²SCAN+U single point with Bader charges (40 atoms, 96 k-points, spin-polarised): 2.6 min on 16 vCPUs (Intel Xeon)."]}}